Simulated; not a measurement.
{"formula": "Mn5Co3", "space_group": "Cmmm", "property": "magnetic moments under pressure", "method": {"name": "r²SCAN, from cells of slightly less and more volume with the shape and atoms relaxed, at 0 K", "program": "dft", "known_error": "In our tests of r²SCAN on three strongly magnetic metals, the net moment's fall with pressure was within 12% of the measured one in two of them, but three times too small in YFe₂, and in 29 crystals whose d ln m/d ln V was 1 or more, another meta-GGA found no magnetic order in half, and typically differed by a factor of two in the rest."}, "notes": ["r²SCAN can give V, Cr or Mn moments that are too large, or that the real metal lacks, and may then make it far too soft. In one test, on ten metals in which a third or more of the atoms were of those elements and had at least 1 μB, three bulk moduli were 24 to 43% below the measured ones, and the rest within 18%.", "The remaining notes are on the crystal's structure and ground state.", "r²SCAN puts the magnetic metals Cr, Fe and Co too low in energy beside many of their compounds, so one that has been made can seem unstable, most of all where that element is among its competing phases.", "r²SCAN can give a metal moments that are too large, or that the real one lacks, and can choose the wrong order.", "r²SCAN's large moments on Mn made several metals' volumes over 5% too large in our tests."], "caution": "The crystal's structure or ground state is in some doubt; see the notes after the results.", "structure": {"cell": {"a": 8.179, "b": 5.862, "c": 4.084}, "sites": [["Mn", "2a", 0, 0, 0], ["Mn", "4e", 0.25, 0.25, 0], ["Mn", "4j", 0, 0.2642, 0.5], ["Co", "2b", 0.5, 0, 0], ["Co", "4h", 0.2458, 0, 0.5]], "relaxed_in": "r²SCAN", "starting_structure": "a calculated one from the Alexandria database"}, "values": {"log_moment_slope_with_log_volume": 0.59, "hydrostatic_bulk_modulus_GPa": 144}, "ground_state": {"method": "r²SCAN", "program": "dft", "energy_above_hull_meV_per_atom": 53, "magnetic_order": "ferrimagnetic"}, "notes_on_the_results": {"notes": ["With 2% less and more volume (steps of 0.02 in ln V), and the shape and atoms relaxed, in the same magnetic order, the pressure changes by +3.02 and −2.74 GPa, which is a bulk modulus of 144 GPa. Each 1% of volume changes a by 0.30%, b by 0.38% and c by 0.31%.", "The integral of the spin density's size, which is 2.81 μB per atom, changes by −1.19% when squeezed and by +1.16% when stretched, so d ln m/d ln V is 0.59. The net moment changes by −0.002 and +0.003 μB per formula unit.", "The remaining notes are on the crystal's structure and ground state.", "The crystal's relaxation moved far from the starting structure."]}, "run_times": {"this_property": ["r²SCAN relaxation in a fixed cell, 8 runs (8 atoms, 864 k-points, spin-polarised): from 14 s (1 step) to 34 s (4 steps) on 16 vCPUs (AMD EPYC), summing to 3.2 min."]}}